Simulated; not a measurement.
{"title": "F₂ breaking the Ge–Ge back bond of (*Ge)₃GeCl, on Ge(111), with one Cl on each top Ge atom", "sort": "cleavage of a back bond", "process": "chemical etching, by neutral molecules or atoms in a vacuum, with no ions, light or solvent", "equation": "(*Ge)₃GeCl + F₂(g) → (*Ge)₂GeClF + *GeF", "notation": "A star marks an atom that is bound to the rest of the solid, a dot a dangling bond, and (g) one molecule or atom in the gas.", "surface": "Ge(111), with one Cl on each top Ge atom.", "molecules": ["F₂, fluorine"], "series": [{"series": "A molecule breaks one of a surface atom's bonds (the proton's relay: none; the surface: Ge(111), with one Cl on each top Ge atom; the site: 1; the bond: to *Ge (a back bond); the atom's end groups: Cl; the atom's bonds to the solid: 3)", "what_changes": "the etchant", "here": "F₂"}, {"series": "A molecule breaks one of a surface atom's bonds (the etchant: F₂; the proton's relay: none; the atom's end groups: Cl; the atom's bonds to the solid: 3; the kind of bond: one to the solid)", "what_changes": "the surface and its site", "here": "Ge(111), with one Cl on each top Ge atom; site 1; (*Ge)₃GeCl; bond to *Ge (a back bond)"}, {"series": "A molecule breaks one of a surface atom's bonds (the etchant: F₂; the proton's relay: none; the surface: Ge(111), with one Cl on each top Ge atom; the site: 1; the atom's end groups at first: Cl; the kind of bond: one to the solid; the earlier steps' gas: Cl₂)", "what_changes": "the number of earlier steps on that atom", "here": "0, (*Ge)₃GeCl, bond to *Ge (a back bond)"}], "method": {"slab": "The slab was cut from the bulk crystal, with 3 bilayers and an H-capped back. The lowest bilayer and its H are held. For this record DFT relaxed all but the 27 held atoms of the slab's 72 (Ge₅₄H₉Cl₉), in a periodic cell of 12.00 by 12.00 Å at 120° (1.25 nm²) that is 25 Å high. The cell's sides and the held atoms' places were set beforehand, with our DFT code, another plane-wave PAW code.", "dft": "Plane-wave PAW DFT in VASP 6.6.1, with a cutoff of 500 eV, a 2×2 mesh of k-points shifted from Γ by 0.5 and 0.5 of a step, Gaussian smearing of 0.01 eV and a dipole correction. Each gas is one molecule in a box, at the same cutoff. The PAW datasets are VASP's Cl_h, F_GW_new, Ge_GW, Ge_d and H_GW, whose projectors are applied in real space on slabs. Of an element's two, the one with the d shell as valence is for its atoms in the bonds that the search named, those that leave, those bound to N, O or F before the step, and a gas's. Structures were converged on r²SCAN+rVV10's own forces, to 0.03 eV/Å unless a doubt says otherwise, by our optimiser, in which a learned potential only chooses the next point. Each energy is then a single point from a fresh start, with its total moment held at a whole number. Where a closed shell on a slab had orbitals that polarise easily, or a narrow gap, a start with opposed moments was tried too, and a triplet if that won, if the gap was narrow or, in r²SCAN+rVV10, if one atom had filled and empty levels close together. A molecule with a small gap was tried at other total moments. Other methods began from r²SCAN+rVV10's moments, and on a slab kept an open shell's total. The lowest state is given, and that search can miss a lower one. The values in HSE06-D3(BJ), rev-vdW-DF2 and RPBE are such single points on r²SCAN+rVV10's structures, and not those methods' own minima or saddles. RPBE has no dispersion term, so can put a state that dispersion binds, as it does a large adsorbed molecule, far too high. Short launches in RPBE start each run, seed its spins, and print the charges of r²SCAN+rVV10's orbitals, which they then hold still. Their energies and forces, of which VASP can warn, aren't used. HSE06's exact exchange is on VASP's coarser grid (PRECFOCK = Fast), which by an estimate puts about 1% of such cases off by 0.02 to 0.05 eV, or over 10% of a small value.", "search": "Paths were searched with the potential PET-MAD (PET-MAD-S 1.6, learned from r²SCAN without spin), with D3(BJ) added. From 3 choices of reacting atoms it relaxed 80 poses with the bonds half made, tried to climb from 3 of them to saddles, and drove the bonds from 26 other starts, and found 0 paths. A path, or another reaction altogether, may exist. Beside those counts, a second search from 24 new starts, with another learned potential, offered DFT no further path. Paths that begin after some other reaction were refused. That was so for 5 of the first search's tries, so another reaction may come first. Products with no other broken bond were also sought from every side of the bond. A further try sought open lines along which to lead the etchant to the bond, but none looked promising in PET-MAD, so DFT followed none.", "zero_point_terms": "They are harmonic, from the vibrations of 10 atoms at and around the reacting bonds, with all the others held. DFT's are from central differences of 0.03 Å, which soften the turning of an X–H, so that a free H₂'s or HF's reads up to about 200i cm⁻¹. "}, "known_errors": ["Where 17 saddles from the same search were set against experiments, mostly for small molecules on silicon and metals, r²SCAN+rVV10's energy from the gas was off by 0.38 eV on average (70% of their mean size), and too low in 16. Against seven measured activation energies of eliminations from silanes, halodisilanes and germanes in the gas, r²SCAN+rVV10 with zero-point terms was off by 0.18 eV on average (8%), and missed our mark on the changes between like reactions (0.28 eV off, or about 100% of their mean size). On those molecules ωB97M-V (7%) and CCSD(T) (5%) met our marks. The highest step of one atom's removal didn't predict the measured activation energies of eight whole etches of Si and SiO₂, and missed our mark. Three of those, all by halogens or their atoms, had a stage for which no path to a stable product was found, and the other five were off by 0.8 eV on average (about 80%). These checks, and any counts of repeated searches, are from calculations in our DFT code, another code. The quickest 26 of 28 steps that were searched afresh in both codes had the same sort of outcome, though in one a search found only a part of the path. Their r²SCAN+rVV10 barriers and other energies differed by a mean 0.018 eV (under 2%), and by at most 0.05 eV but for two reaction energies (0.13 and 0.28 eV), whose searches probably found different products. The other 2 weren't compared.", "In a random 44 steps with a whole barrier, a harder search from another seed moved that by a mean 0.04 eV (3%), and lowered no highest saddle by over 0.05 eV, but in two it found only a barrier 0.3 or 0.5 eV (5 or 48%) higher. Of eight with a partial or stray path, it lowered one by 1.05 eV (75% of those barriers' mean). Of 11 with no barrier, it gave a saddle in one. ", "Energies are electronic ones, extrapolated to no smearing, with no zero-point, thermal or entropy terms and no spin–orbit coupling. They hold for this slab and coverage, and the slab's size wasn't varied for this case."], "doubts": ["In this step both of the molecule's halves form new bonds. A step in which one atom is taken and the rest escapes as a radical wasn't searched, and may be easier."], "reacting_bonds": {"mechanism_searched": "The reacting Ge atom gains F, and the Ge atom from which it parts gains F.", "where_the_product's_search_began": "directly", "bonds_to_form": ["Ge46–F73", "Ge39–F74"], "bonds_to_break": ["F73–F74", "Ge46–Ge39"]}, "outcome": "No path for this step was found, so the barrier is unknown. The search ended thus: “The search with the potential found no path.” The product is the lowest that a separate search with the potential found, relaxed by DFT.", "values": [{"quantity": "barrier", "definition": "No path was found.", "eV": null}, {"quantity": "reaction energy", "definition": "The energy of the surface after the step less that of the reactants apart. It's negative where the step releases energy. In the surface after the step F74 lies 2.0 Å under Ge46, where it may not get directly from the gas.", "eV": {"r²SCAN+rVV10": -5.17, "HSE06-D3(BJ)": -4.79, "rev-vdW-DF2": -4.92, "RPBE": -4.08}, "agreement": "The slab's 3 methods with dispersion agree on the sign, and span 0.38 eV, or 7% of r²SCAN+rVV10's value. RPBE, without dispersion, has the same sign as r²SCAN+rVV10.", "zero_point_term_to_add_eV": {"r²SCAN+rVV10": 0.05}}], "states": {"about": "All of these are r²SCAN+rVV10's, unless a key names another method. An atom's number is its place in the cell, and a bonded neighbour is any atom within about 1.3 times the sum of the covalent radii, which at a saddle can be a mere contact. Energies count from the surface before the step, with any arriving gas far away. A slab's gap and edges are those of the whole thin slab at its k-points, surface states and underside included, so they aren't the material's own. Those points omit Γ, so they can overstate even the slab's gap, and serve only to compare states. Where a molecule has no bound empty level, its LUMO is a state of its box. The dipole is the whole cell's, and is positive where its positive end is on top. Bader's charges are left out where their basins were doubtful, and on a slab with covalent bonds between like atoms, where their signs can mislead. Hirshfeld's are on another scale, and are usually several times smaller. ", "in_order": [{"state": "the surface before the step", "is": "a minimum", "lengths_Å": {"Ge46–Ge39": 2.44}, "bonded_neighbours_Å": {"Ge39": "Ge46 2.44, Ge54 2.44, Ge48 2.44, Ge30 2.45", "Ge46": "Cl64 2.15, Ge39 2.44, Ge40 2.44, Ge37 2.44"}, "hirshfeld_charges_e": {"Ge39": -0.01, "Ge46": 0.11}, "gap_eV": {"r²SCAN+rVV10": 1.37, "HSE06-D3(BJ)": 1.72}, "band_edges_from_the_vacuum_eV": {"r²SCAN+rVV10": {"highest_filled": -6.28, "lowest_empty": -4.91}, "HSE06-D3(BJ)": {"highest_filled": -6.53, "lowest_empty": -4.81}}, "dipole_e_Å": -1.17}, {"state": "the arriving gas", "is": "a molecule of F₂", "lengths_Å": {"F73–F74": 1.4}, "bonded_neighbours_Å": {"F73": "F74 1.40", "F74": "F73 1.40"}, "hirshfeld_charges_e": {"F73": 0.0, "F74": 0.0}, "homo_lumo_gap_eV": {"r²SCAN+rVV10": 4.66, "HSE06-D3(BJ)": 7.13}}, {"state": "the surface after the step", "is": "a minimum", "energy_eV": -5.17, "lengths_Å": {"Ge46–F73": 1.78, "Ge39–F74": 1.85, "F73–F74": 2.45, "Ge46–Ge39": 3.49}, "bonded_neighbours_Å": {"Ge39": "F74 1.85, Ge30 2.41, Ge48 2.42, Ge54 2.42", "Ge46": "F73 1.78, F74 2.35, Cl64 2.14, Ge40 2.46, Ge37 2.46", "F73": "Ge46 1.78", "F74": "Ge39 1.85, Ge46 2.35"}, "hirshfeld_charges_e": {"Ge39": 0.15, "Ge46": 0.27, "F73": -0.2, "F74": -0.19}, "gap_eV": {"r²SCAN+rVV10": 1.48, "HSE06-D3(BJ)": 1.83}, "band_edges_from_the_vacuum_eV": {"r²SCAN+rVV10": {"highest_filled": -6.39, "lowest_empty": -4.92}, "HSE06-D3(BJ)": {"highest_filled": -6.63, "lowest_empty": -4.8}}, "dipole_e_Å": -1.18, "other_bonds_since_the_reactants": "Ge46–F74 formed"}]}, "structures": {"about": "Positions in Å of the reacting groups and the atoms that hold them, with the vacuum along +z. The minima and saddles are r²SCAN+rVV10's. The slab is periodic in its plane, so two bonded atoms may be printed a cell apart.", "the surface before the step": "Ge30 4.02 4.62 11.62; Ge37 2.01 8.08 14.07; Ge39 4.01 4.62 14.06; Ge40 6.01 8.08 14.07; Ge46 4.01 6.93 14.85; Ge48 6.01 3.47 14.84; Ge54 2.01 3.46 14.84; Cl64 4.01 6.92 17.00", "the surface after the step": "Ge30 4.00 4.47 11.44; Ge37 1.99 8.23 14.23; Ge39 4.01 4.47 13.84; Ge40 6.02 8.24 14.22; Ge46 4.01 7.56 15.46; Ge48 6.03 3.59 14.84; Ge54 1.98 3.59 14.84; Cl64 4.02 8.27 17.49; F73 4.01 5.83 15.90; F74 4.01 6.28 13.49"}, "run_times": ["search for the step's paths with the learned potential PET-MAD and D3(BJ), 2 runs (74 atoms): 2,159 to 3,140 s each on 16 vCPUs (AMD EPYC).", "starts for a second search with the learned potential PET-MAD and D3(BJ), 2 runs (74 atoms): 187 to 255 s each on 8 vCPUs (AMD EPYC).", "searches for saddles and their ends with a learned potential, and not DFT, 2 runs (74 atoms): 88 to 236 s each on one shared H100.", "search for the lowest product with the learned potential PET-MAD and D3(BJ) (74 atoms): 175 s on 16 vCPUs (AMD EPYC).", "r²SCAN+rVV10 relaxation in VASP, with the learned potential PET-MAD choosing the steps (72 atoms): 1,222 s on 16 vCPUs (Intel Xeon).", "r²SCAN+rVV10 single point in VASP, after a rough start in RPBE, 12 runs (72 to 74 atoms): 305 to 7,244 s each on 32 vCPUs (AMD EPYC, Intel Xeon).", "r²SCAN+rVV10 relaxation of a molecule in VASP, with the learned potential PET-MAD choosing the steps (2 atoms): 123 s on 8 vCPUs (AMD EPYC).", "r²SCAN+rVV10 single point of a molecule in VASP, after a rough start in RPBE (2 atoms): 95 s on 8 vCPUs (AMD EPYC).", "r²SCAN+rVV10 relaxation in VASP, with the learned potential PET-MAD choosing the steps, 5 runs (72 to 74 atoms): 444 to 744 s each on 32 vCPUs (AMD EPYC, Intel Xeon).", "rev-vdW-DF2 single point of a molecule in VASP, after a rough start in RPBE (2 atoms): 82 s on 8 vCPUs (AMD EPYC).", "RPBE single point of a molecule in VASP, after a rough start in RPBE (2 atoms): 48 s on 8 vCPUs (AMD EPYC).", "HSE06-D3(BJ) single point of a molecule in VASP, after a rough start in RPBE (2 atoms): 30 s on 8 vCPUs (AMD EPYC).", "rev-vdW-DF2 single point in VASP, after a rough start in RPBE, 9 runs (72 to 74 atoms): 268 to 5,743 s each on 16 vCPUs (AMD EPYC).", "RPBE single point in VASP, after a rough start in RPBE, 9 runs (72 to 74 atoms): 219 to 4,834 s each on 16 vCPUs (AMD EPYC, Intel Xeon).", "HSE06-D3(BJ) single point in VASP, after a rough start in RPBE, 9 runs (72 to 74 atoms): 1,087 to 11,762 s each on 32 vCPUs (AMD EPYC, Intel Xeon).", "r²SCAN+rVV10 force constants by finite differences in VASP, 9 runs (72 to 74 atoms): 5,141 to 17,821 s each on 32 vCPUs (AMD EPYC, Intel Xeon).", "r²SCAN+rVV10 force constants by finite differences in VASP (2 atoms): 323 s on 8 vCPUs (AMD EPYC).", "r²SCAN+rVV10 search for saddles and their ends in VASP, with the learned potential PET-MAD choosing the steps (74 atoms): 75,135 s on 32 vCPUs (Intel Xeon).", "search for open lines to the bond with the learned potential PET-MAD and D3(BJ) (74 atoms): 214 s on 16 vCPUs (Intel Xeon).", "search for an intact product with the learned potential PET-MAD and D3(BJ) (74 atoms): 234 s on 16 vCPUs (Intel Xeon)."]}